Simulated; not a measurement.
{"molecule": "MoCp2Cl2", "what": "How dichlorobis(cyclopentadienyl)molybdenum ionises, takes up an electron and breaks into ions, in the gas", "formula": "C10H10Cl2Mo", "ligands": {"Cp": "cyclopentadienyl"}, "about": "Each species is calculated as one molecule in vacuum, in its lowest form found. Molecules are chosen to fill series, and some have never been made.", "series": ["The ions of MCp2Cl2, in the gas", "The ions of MoCl2X2, in the gas", "The ions of MoCp2X2, in the gas", "The ions of MoCpₙCl2, in the gas", "The ions of MoCp2Clₙ, in the gas", "Ions by the loss of Cp from MCp2Cl2, in the gas", "Ions by the loss of X from MoCl2X2, in the gas", "Ions by the loss of Cp from MoCp2X2, in the gas", "Ions by the loss of Cp from MoCp2Clₙ, in the gas", "Ions by the loss of Cl from MCp2Cl2, in the gas", "Ions by the loss of Cl from MoCl2X2, in the gas", "Ions by the loss of X from MoCp2X2, in the gas", "Ions by the loss of Cl from MoCpₙCl2, in the gas"], "method": {"program": "PySCF 2.15.1, with density fitting. Our own code converges most of its orbitals, by direct minimisation, moves the atoms, and does some of its sums in a faster order.", "structures": "Relaxed in ωB97X-D3(BJ) and def2-TZVP (def2-SVP on C and H past 12 atoms), with core potentials beyond Kr, and with diffuse s and p functions for an anion. Differences of its forces gave the harmonic vibrations. Hirshfeld's charges and spins rest on spherical, spin-restricted Hartree–Fock atoms in their ground configurations, with fractional fillings.", "search": "A neutral's shapes, conformers and spins were searched with the learned potential OrbMol-v2, and then with DFT. Each ion was relaxed in its likely spins, first in def2-SVP, from the neutral's structure, from forms that the potential proposed and, with up to 8 atoms, from stretched and bent ones. It's the lowest form that any start reached, even if its bonds changed. Other isomers weren't searched for, and may lie lower.", "energies": "Differences of single points on those structures, with all electrons and scalar relativity (X2C), in x2c-TZVPPall with diffuse s, p and d functions (on H, x2c-TZVPall with a diffuse s). Each electronic state is the lowest found in ωB97X-D3(BJ), and the other methods start from it. Open shells are unrestricted, and so is a singlet where that was found to lower it. The main method is ωB97M-V, whose VV10 term is added after convergence, and B2GP-PLYP is a double hybrid. Each species has the spin that is lowest in ωB97M-V, unless all three other functionals put another lower. PBE0, and r²SCAN more so, tend to spread a hole or an extra electron too widely, which makes such ions too stable. An anion counts only if it holds its electron, in ωB97M-V and at its own structure, since the energy of one that doesn't depends on the basis.", "shared_terms": "Every method's value includes the same spin–orbit shift, from two-component X2C with Boettger's screening, in a split-valence basis, with 30% exact and 70% non-collinear Slater exchange, whose spin part is scaled where a transition metal's spin would otherwise change. In tests that scaling itself lowered a state by up to 0.14 eV (2% of an ionisation energy), and which states had it isn't recorded. The shift can also miss much of a degenerate level's lowering, which matters most in small radicals of heavy metals. Adiabatic values and thresholds are for 0 K, with the same unscaled zero-point energies. Vertical ones have none. An affinity is positive where the anion lies below the neutral.", "neutrals_whose_search_was_refined_in_PBE0-D3(BJ)_in_dft": ["Cp"]}, "checks_against_measurements": ["On 24 measured vertical ionisation energies of transition metals' compounds (d⁰ and d¹⁰ halides and oxides, metallocenes and two carbonyls), ωB97M-V is off by a mean of 0.22 eV (2.3%), which passes the limit of 5% that was set beforehand, as do its trends. It had no case like this one, so this counts as unchecked.", "On 23 measured adiabatic ionisation energies of transition metals' compounds (small oxides, carbonyls, Cp compounds and three monofluorides), ωB97M-V is off by a mean of 0.22 eV (2.9%), which passes the limit of 5% that was set beforehand, as do its trends. It had no case like this one, so this counts as unchecked.", "On 36 measured adiabatic electron affinities of transition metals' compounds (mostly oxides and carbonyls, with only two halides), ωB97M-V is off by a mean of 0.20 eV (9.8%), which passes the limit of 12% that was set beforehand, as do its trends. It had no case like this one, so this counts as unchecked.", "On 14 measured vertical detachment energies (two thirds of them of metal halides' closed-shell anions), ωB97M-V is off by a mean of 0.13 eV (2.7%), but that is too few to judge. It gave no value for 1 more. Its mean signed error is -2.0%, and its largest is 0.22 eV. Its differences between related molecules are 17% off, and 5 of the 5 that are clearly not zero have the right sign. The other methods' mean errors are PBE0-D3(BJ) 11.1% on 14, r²SCAN-D4 15.0% on 14, B2GP-PLYP-D3(BJ) 5.4% on 14, CCSD(T) 1.2% on 14.", "On 16 measured thresholds of dissociative ionisation (of halomethanes, three hydrides and three carbonyls), ωB97M-V is off by a mean of 0.25 eV (2.1%), which passes the limit of 3% that was set beforehand, as do its trends. It had no case like this one, so this counts as unchecked.", "Vertical affinities and the other thresholds have no check of their own."], "check_of_the_search": "120 of these molecules, of up to 25 atoms, were drawn at random and calculated again from other starts, with twice the search. Of 63 main-group ones, 59 kept their ionisation energies and adiabatic affinity within 0.05 eV (about 0.5% of an ionisation energy), and in 1 a value changed by over 0.2 eV or only one search found the ion. Of 57 with a transition metal, 54 kept their ionisation energies and adiabatic affinity within 0.05 eV (about 0.5% of an ionisation energy), and in none a value changed by over 0.2 eV or only one search found the ion.", "check_in_a_second_code": "Psi4 1.11 repeated ωB97M-V's single points for 56 small molecules drawn at random, from its own first guess and with no search for the electronic state. Of 99 adiabatic ionisation energies and affinities, 88 agree within 0.02 eV (about 0.2% of an ionisation energy, or 1% of an affinity), and 9 differ by over 0.1 eV. In 8 of those Psi4's total energies are the higher, as they would be if it stopped in a higher state. The median difference is 0.3 meV. ", "doubts": ["Some of these results are doubtful; see the notes after them."], "ionisation": {"vertical_ionisation_energy": {"eV": {"ωB97M-V": 6.97, "PBE0-D3(BJ)": 6.8, "r²SCAN-D4": 6.7, "B2GP-PLYP-D3(BJ)": 6.81}, "agreement": "They agree on its sign, and span 0.27 eV (4% of ωB97M-V's).", "of_which_eV": {"spin–orbit": 0.0}}, "adiabatic_ionisation_energy": {"eV": {"ωB97M-V": 6.65, "PBE0-D3(BJ)": 6.5, "r²SCAN-D4": 6.42, "B2GP-PLYP-D3(BJ)": 6.5}, "agreement": "They agree on its sign, and span 0.23 eV (3% of ωB97M-V's).", "of_which_eV": {"zero-point": 0.02, "spin–orbit": 0.0}}, "the_ion's_relaxation_from_the_neutral's_structure_in_ωB97M-V_eV": -0.34, "the_orbital_that_is_emptied_in_ωB97M-V": {"percent_on": {"Mo 4d": 67, "Cl 3p": 15, "C 2p": 15}, "rms_radius_Å": 1.7, "without_that_electron_it_is_a": "doublet"}}, "attachment": {"vertical_electron_affinity": {"eV": {"ωB97M-V": 0.21, "PBE0-D3(BJ)": 0.28, "r²SCAN-D4": 0.36, "B2GP-PLYP-D3(BJ)": 0.0}, "agreement": "They leave its sign open, as one is within 0.05 eV of zero, and span 0.36 eV (171% of ωB97M-V's).", "of_which_eV": {"spin–orbit": 0.01}}, "adiabatic_electron_affinity": {"the_ion_is": "loosely held pieces", "eV": {"ωB97M-V": 1.73, "PBE0-D3(BJ)": 1.58, "r²SCAN-D4": 1.56, "B2GP-PLYP-D3(BJ)": 1.39}, "agreement": "They agree on its sign, and span 0.34 eV (20% of ωB97M-V's).", "of_which_eV": {"zero-point": 0.09, "spin–orbit": 0.0}}, "anion's_vertical_detachment_energy": {"the_ion_is": "loosely held pieces", "eV": {"ωB97M-V": 3.29, "PBE0-D3(BJ)": 3.15, "r²SCAN-D4": 3.06, "B2GP-PLYP-D3(BJ)": 3.25}, "agreement": "They agree on its sign, and span 0.23 eV (7% of ωB97M-V's).", "of_which_eV": {"spin–orbit": -0.01}}, "the_ion's_relaxation_from_the_neutral's_structure_in_ωB97M-V_eV": -1.44, "the_extra_electron's_orbital_in_the_relaxed_anion_in_ωB97M-V": {"percent_on": {"Mo 4d": 80, "C 2p": 14}, "rms_radius_Å": 1.5, "without_that_electron_it_is_a": "triplet"}, "notes": ["MoCp2Cl2⁻ has 1 stretched or broken Mo–Cl bond (4.59 Å). Without the long bond, its pieces are C10H10ClMo (Hirshfeld charge -0.28) and Cl (Hirshfeld charge -0.72).", "A spectrum is unlikely to show the adiabatic value, since that form is so unlike the neutral, and a barrier may lie between them.", "In the search's def2-SVP, the lowest form with the neutral's bonds is a doublet 0.4 eV higher, which may not be a minimum."]}, "breaking": {"a_threshold_is": "The least energy that an electron has to bring, for two parts at rest in their lowest forms. An ion can appear later than that, since no barrier or rate of breaking is calculated, and attachment happens only at the molecule's resonances, which aren't calculated either. A negative threshold means that the step gives out energy. To break a bond into neutrals or an ion pair, an electron usually has to excite the molecule first, which can take several eV more than the energy given. Only the breaks that are listed were calculated, and another, such as one within a ligand or the loss of H2 or HX, may need less.", "breaks": [{"parts": [{"species": "MoCpCl2", "name": "dichloro(cyclopentadienyl)molybdenum", "spins": {"MoCpCl2": "quartet", "MoCpCl2⁺": "triplet", "MoCpCl2⁻": "triplet"}, "in_ωB97M-V_eV": {"adiabatic ionisation energy": 7.35, "adiabatic electron affinity": 1.78}}, {"species": "Cp", "name": "cyclopentadienyl radical", "spins": {"Cp": "doublet", "Cp⁺": "triplet", "Cp⁻": "singlet"}, "in_ωB97M-V_eV": {"adiabatic ionisation energy": 8.32, "adiabatic electron affinity": 1.78}}], "thresholds": [{"bond dissociation energy at 0 K": "MoCp2Cl2 → MoCpCl2 + Cp", "eV": {"ωB97M-V": 2.54, "PBE0-D3(BJ)": 2.46, "r²SCAN-D4": 2.34, "B2GP-PLYP-D3(BJ)": 3.13}, "agreement": "They agree on its sign, and span 0.79 eV (31% of ωB97M-V's).", "of_which_eV": {"zero-point": -0.27, "spin–orbit": 0.0}}, {"dissociative ionisation": "e⁻ + MoCp2Cl2 → MoCpCl2⁺ + Cp + 2 e⁻", "eV": {"ωB97M-V": 9.89, "PBE0-D3(BJ)": 9.67, "r²SCAN-D4": 9.45, "B2GP-PLYP-D3(BJ)": 10.24}, "agreement": "They agree on its sign, and span 0.79 eV (8% of ωB97M-V's).", "of_which_eV": {"zero-point": -0.24, "spin–orbit": 0.0}, "dissociation_energy_of_MoCp2Cl2⁺_into_these_in_ωB97M-V_eV": 3.23}, {"dissociative ionisation": "e⁻ + MoCp2Cl2 → MoCpCl2 + Cp⁺ + 2 e⁻", "eV": {"ωB97M-V": 10.86, "PBE0-D3(BJ)": 10.7, "r²SCAN-D4": 10.54, "B2GP-PLYP-D3(BJ)": 11.32}, "agreement": "They agree on its sign, and span 0.78 eV (7% of ωB97M-V's).", "of_which_eV": {"zero-point": -0.19, "spin–orbit": 0.0}, "dissociation_energy_of_MoCp2Cl2⁺_into_these_in_ωB97M-V_eV": 4.21}, {"dissociative attachment": "e⁻ + MoCp2Cl2 → MoCpCl2⁻ + Cp", "eV": {"ωB97M-V": 0.76, "PBE0-D3(BJ)": 0.83, "r²SCAN-D4": 0.72, "B2GP-PLYP-D3(BJ)": 1.37}, "agreement": "They agree on its sign, and span 0.65 eV (86% of ωB97M-V's).", "of_which_eV": {"zero-point": -0.33, "spin–orbit": 0.0}, "dissociation_energy_of_MoCp2Cl2⁻_into_these_in_ωB97M-V_eV": 2.48}, {"dissociative attachment": "e⁻ + MoCp2Cl2 → MoCpCl2 + Cp⁻", "eV": {"ωB97M-V": 0.76, "PBE0-D3(BJ)": 0.72, "r²SCAN-D4": 0.65, "B2GP-PLYP-D3(BJ)": 1.3}, "agreement": "They agree on its sign, and span 0.65 eV (86% of ωB97M-V's).", "of_which_eV": {"zero-point": -0.27, "spin–orbit": 0.0}, "dissociation_energy_of_MoCp2Cl2⁻_into_these_in_ωB97M-V_eV": 2.49}, {"ion pair": "e⁻ + MoCp2Cl2 → MoCpCl2⁺ + Cp⁻ + e⁻", "eV": {"ωB97M-V": 8.1, "PBE0-D3(BJ)": 7.94, "r²SCAN-D4": 7.76, "B2GP-PLYP-D3(BJ)": 8.4}, "agreement": "They agree on its sign, and span 0.64 eV (8% of ωB97M-V's).", "of_which_eV": {"zero-point": -0.24, "spin–orbit": 0.0}}]}, {"parts": [{"species": "MoCp2Cl", "name": "chlorobis(cyclopentadienyl)molybdenum", "spins": {"MoCp2Cl": "doublet", "MoCp2Cl⁺": "singlet", "MoCp2Cl⁻": "singlet"}, "in_ωB97M-V_eV": {"adiabatic ionisation energy": 6.29, "adiabatic electron affinity": 1.04}}, {"species": "Cl", "name": "chlorine atom", "spins": {"Cl": "doublet", "Cl⁺": "triplet", "Cl⁻": "singlet"}, "in_ωB97M-V_eV": {"adiabatic ionisation energy": 12.99, "adiabatic electron affinity": 3.59}}], "thresholds": [{"bond dissociation energy at 0 K": "MoCp2Cl2 → MoCp2Cl + Cl", "eV": {"ωB97M-V": 2.82, "PBE0-D3(BJ)": 2.87, "r²SCAN-D4": 2.95, "B2GP-PLYP-D3(BJ)": 3.07}, "agreement": "They agree on its sign, and span 0.25 eV (9% of ωB97M-V's).", "of_which_eV": {"zero-point": -0.09, "spin–orbit": -0.04}}, {"dissociative ionisation": "e⁻ + MoCp2Cl2 → MoCp2Cl⁺ + Cl + 2 e⁻", "eV": {"ωB97M-V": 9.11, "PBE0-D3(BJ)": 9.12, "r²SCAN-D4": 9.17, "B2GP-PLYP-D3(BJ)": 9.14}, "agreement": "They agree on its sign, and span 0.06 eV (1% of ωB97M-V's).", "of_which_eV": {"zero-point": -0.05, "spin–orbit": -0.05}, "dissociation_energy_of_MoCp2Cl2⁺_into_these_in_ωB97M-V_eV": 2.46}, {"dissociative ionisation": "e⁻ + MoCp2Cl2 → MoCp2Cl + Cl⁺ + 2 e⁻", "eV": {"ωB97M-V": 15.81, "PBE0-D3(BJ)": 15.84, "r²SCAN-D4": 15.98, "B2GP-PLYP-D3(BJ)": 15.96}, "agreement": "They agree on its sign, and span 0.17 eV (1% of ωB97M-V's).", "of_which_eV": {"zero-point": -0.09, "spin–orbit": -0.01}, "dissociation_energy_of_MoCp2Cl2⁺_into_these_in_ωB97M-V_eV": 9.16}, {"dissociative attachment": "e⁻ + MoCp2Cl2 → MoCp2Cl⁻ + Cl", "eV": {"ωB97M-V": 1.79, "PBE0-D3(BJ)": 1.84, "r²SCAN-D4": 1.91, "B2GP-PLYP-D3(BJ)": 1.87}, "agreement": "They agree on its sign, and span 0.12 eV (7% of ωB97M-V's).", "of_which_eV": {"zero-point": -0.17, "spin–orbit": -0.04}, "dissociation_energy_of_MoCp2Cl2⁻_into_these_in_ωB97M-V_eV": 3.52}, {"dissociative attachment": "e⁻ + MoCp2Cl2 → MoCp2Cl + Cl⁻", "eV": {"ωB97M-V": -0.76, "PBE0-D3(BJ)": -0.65, "r²SCAN-D4": -0.62, "B2GP-PLYP-D3(BJ)": -0.44}, "agreement": "They agree on its sign, and span 0.32 eV (42% of ωB97M-V's).", "of_which_eV": {"zero-point": -0.09, "spin–orbit": 0.0}, "dissociation_energy_of_MoCp2Cl2⁻_into_these_in_ωB97M-V_eV": 0.97}, {"ion pair": "e⁻ + MoCp2Cl2 → MoCp2Cl⁺ + Cl⁻ + e⁻", "eV": {"ωB97M-V": 5.53, "PBE0-D3(BJ)": 5.6, "r²SCAN-D4": 5.6, "B2GP-PLYP-D3(BJ)": 5.64}, "agreement": "They agree on its sign, and span 0.11 eV (2% of ωB97M-V's).", "of_which_eV": {"zero-point": -0.05, "spin–orbit": -0.01}}]}], "notes": ["In ωB97M-V the lowest dissociative ionisation here is e⁻ + MoCp2Cl2 → MoCp2Cl⁺ + Cl + 2 e⁻, at 9.11 eV. It's the lowest in the other methods too.", "In ωB97M-V the lowest dissociative attachment here is e⁻ + MoCp2Cl2 → MoCp2Cl + Cl⁻, at -0.76 eV. It's the lowest in the other methods too."]}, "structures": [{"species": "MoCp2Cl2", "spin": "singlet", "spins_relaxed": ["singlet", "triplet"], "starts_relaxed": {"by the learned potential": 66, "by DFT": 4}, "in_ωB97X-D3(BJ)": {"parts": [{"part": "Mo", "count": 1, "Hirshfeld_charge_e": 0.5}, {"part": "Cp", "count": 1, "distances_Å": {"Mo–C": [2.243, 2.246, 2.3, 2.321, 2.378]}, "Hirshfeld_charge_e": 0.08}, {"part": "Cp", "count": 1, "distances_Å": {"Mo–C": [2.232, 2.261, 2.271, 2.352, 2.364]}, "Hirshfeld_charge_e": 0.08}, {"part": "Cl", "count": 2, "distances_Å": {"Mo–Cl": 2.44}, "Hirshfeld_charge_e": -0.33}], "angles_degrees": {"Cl–Mo–Cl": [82], "Cl–Mo–Cp": [105, 106], "Cp–Mo–Cp": [139]}, "zero_point_energy_eV": 4.792, "atoms_Å": "Mo 0.000 0.000 0.000; C -0.374 0.845 -2.191; C 1.012 0.744 -1.952; C 1.356 1.579 -0.842; C 0.142 2.199 -0.419; C -0.942 1.705 -1.222; H -0.928 0.263 -2.923; H 1.692 0.084 -2.484; H 2.358 1.751 -0.454; H 0.064 2.973 0.337; H -1.992 1.980 -1.145; C 0.648 0.234 2.153; C -0.530 1.016 1.915; C -1.616 0.139 1.589; C -1.115 -1.187 1.713; C 0.251 -1.130 2.047; H 1.634 0.594 2.438; H -0.612 2.091 2.037; H -2.643 0.418 1.366; H -1.668 -2.095 1.488; H 0.913 -1.989 2.119; Cl 1.845 -1.558 -0.353; Cl -1.250 -1.739 -1.156"}}, {"species": "MoCp2Cl2⁺", "spin": "doublet", "⟨S²⟩_in_ωB97M-V": 0.76, "starts_relaxed": {"by the learned potential": 28, "by DFT": 2}, "in_ωB97X-D3(BJ)": {"parts": [{"part": "Mo", "count": 1, "Hirshfeld_charge_e": 0.61, "Hirshfeld_spin": 0.77}, {"part": "Cp", "count": 2, "distances_Å": {"Mo–C": [2.309, 2.321, 2.321, 2.326, 2.363]}, "Hirshfeld_charge_e": 0.38, "Hirshfeld_spin": 0.01}, {"part": "Cl", "count": 2, "distances_Å": {"Mo–Cl": 2.345}, "Hirshfeld_charge_e": -0.19, "Hirshfeld_spin": 0.1}], "angles_degrees": {"Cl–Mo–Cl": [88], "Cl–Mo–Cp": [106], "Cp–Mo–Cp": [135]}, "zero_point_energy_eV": 4.812, "atoms_Å": "Mo 0.000 0.000 0.000; C -0.871 0.860 -1.972; C 0.534 0.661 -2.147; C 1.220 1.560 -1.289; C 0.258 2.252 -0.522; C -1.043 1.835 -0.967; H -1.660 0.319 -2.491; H 0.999 -0.063 -2.815; H 2.300 1.640 -1.181; H 0.473 3.009 0.232; H -1.995 2.219 -0.604; C 0.208 0.199 2.295; C -0.878 1.008 1.892; C -1.891 0.154 1.340; C -1.444 -1.181 1.462; C -0.133 -1.159 2.001; H 1.150 0.542 2.721; H -0.943 2.090 1.996; H -2.860 0.465 0.951; H -1.977 -2.066 1.121; H 0.509 -2.025 2.151; Cl 2.221 -0.717 0.228; Cl -0.457 -1.993 -1.149"}}, {"species": "MoCp2Cl2⁻", "spin": "doublet", "⟨S²⟩_in_ωB97M-V": 0.76, "spins_relaxed": ["doublet", "quartet"], "electronic_energies_of_other_low_spins_over_this_one_eV": {"quartet": {"ωB97M-V": 0.38, "PBE0-D3(BJ)": 0.26, "r²SCAN-D4": 0.14, "B2GP-PLYP-D3(BJ)": 0.53}}, "starts_relaxed": {"by the learned potential": 56, "by DFT": 5}, "in_ωB97X-D3(BJ)": {"parts": [{"part": "Mo", "count": 1, "Hirshfeld_charge_e": 0.48, "Hirshfeld_spin": 0.75}, {"part": "Cp", "count": 2, "distances_Å": {"Mo–C": [2.261, 2.281, 2.285, 2.301, 2.322]}, "Hirshfeld_charge_e": -0.2, "Hirshfeld_spin": 0.09}, {"part": "Cl", "count": 1, "distances_Å": {"Mo–Cl": 2.44}, "Hirshfeld_charge_e": -0.34, "Hirshfeld_spin": 0.08}, {"part": "Cl", "count": 1, "distances_Å": {"Mo–Cl": 4.589}, "Hirshfeld_charge_e": -0.72, "Hirshfeld_spin": 0.0}], "angles_degrees": {"Cl–Mo–Cl": [161], "Cl–Mo–Cp": [72, 109], "Cp–Mo–Cp": [142]}, "zero_point_energy_eV": 4.702, "atoms_Å": "Mo 0.000 0.000 0.000; C -0.609 -0.063 -2.197; C 0.710 0.463 -2.122; C 0.684 1.709 -1.415; C -0.651 1.954 -1.026; C -1.450 0.867 -1.503; H -0.920 -0.964 -2.723; H 1.609 -0.030 -2.487; H 1.555 2.311 -1.160; H -1.057 2.792 -0.460; H -2.530 0.836 -1.360; C -0.113 -0.128 2.316; C -1.265 0.540 1.845; C -1.987 -0.374 1.012; C -1.282 -1.621 0.965; C -0.118 -1.449 1.762; H 0.682 0.301 2.924; H -1.590 1.562 2.034; H -2.938 -0.109 0.552; H -1.597 -2.534 0.464; H 0.679 -2.180 1.884; Cl 2.355 -0.608 0.202; Cl -3.904 2.388 0.341"}}], "notes_on_the_results": {"doubts": ["The methods disagree on the spin of MoCp2Cl⁺: the triplet is lower in PBE0-D3(BJ) and r²SCAN-D4, by up to 0.03 eV. The relaxed MoCp2Cl⁺ is taken as the singlet in every method."]}, "run_times": ["search over shapes, conformers and spins, with the learned potential OrbMol-v2, 3 runs (13 to 23 atoms): 56 to 391 s each on 4 vCPUs (AMD EPYC).", "ωB97X-D3(BJ) relaxations of a neutral species, with its vibrations, and its single points in four functionals and with spin–orbit coupling, and its ions at that structure, its Hartree–Fock orbitals and its dipole in small fields, in PySCF, 2 runs (22 to 23 atoms): 2,812 to 2,911 s each on 16 vCPUs (AMD EPYC).", "search over the ions' shapes, conformers and spins, with the learned potential OrbMol-v2, 4 runs (10 to 23 atoms): 28 to 421 s each on 4 vCPUs (AMD EPYC).", "ωB97X-D3(BJ) relaxations of a cation, with its vibrations, and its single points in four functionals and with spin–orbit coupling, in PySCF, 2 runs (22 to 23 atoms): 2,824 to 3,130 s each on 16 vCPUs (AMD EPYC).", "ωB97X-D3(BJ) relaxations of an anion, with its vibrations, and its single points in four functionals and with spin–orbit coupling, in PySCF, 2 runs (22 to 23 atoms): 3,005 to 6,943 s each on 16 vCPUs (AMD EPYC).", "ωB97X-D3(BJ) relaxations of a neutral species, with its vibrations, and its single points in four functionals and with spin–orbit coupling, and its ions at that structure, its Hartree–Fock orbitals and its dipole in small fields, in PySCF (13 atoms): 1,974 s on 8 vCPUs (AMD EPYC).", "ωB97X-D3(BJ) relaxations of a cation, with its vibrations, and its single points in four functionals and with spin–orbit coupling, in PySCF (13 atoms): 1,692 s on 8 vCPUs (Intel Xeon).", "ωB97X-D3(BJ) relaxations of an anion, with its vibrations, and its single points in four functionals and with spin–orbit coupling, in PySCF (13 atoms): 2,739 s on 8 vCPUs (AMD EPYC).", "ωB97X-D3(BJ) relaxations of a neutral species, with its vibrations, and its single points in four functionals and with spin–orbit coupling, and its ions at that structure, its Hartree–Fock orbitals and its dipole in small fields, in PySCF, 2 runs (1 to 10 atoms): 20 to 519 s each on 4 vCPUs (AMD EPYC).", "ωB97X-D3(BJ) relaxations of a cation, with its vibrations, and its single points in four functionals and with spin–orbit coupling, in PySCF, 2 runs (1 to 10 atoms): 14 to 537 s each on 4 vCPUs (AMD EPYC).", "ωB97X-D3(BJ) relaxations of an anion, with its vibrations, and its single points in four functionals and with spin–orbit coupling, in PySCF, 2 runs (1 to 10 atoms): 13 to 441 s each on 4 vCPUs (AMD EPYC)."]}